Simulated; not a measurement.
{"formula": "NiCu2Al3", "space_group": "Cmmm", "property": "optical response and colour of a metal", "method": {"name": "r²SCAN", "program": "dft", "known_error": "In our tests on 21 metals, its reflectance near 633 nm missed the measured one by 4 percentage points in the median, but by 19 to 28 in copper, TiN and AuAl₂, and in an earlier test by 38 in VN."}, "notes": ["The spectrum is that of independent particles, without local fields or spin–orbit coupling. The free electrons' damping isn't calculated, but taken as 0.1 eV. The transitions between bands are smeared by 0.1 eV, and their lifetimes, which would smooth peaks and dips, are left out.", "A reflectance is a flat surface's at normal incidence, and the colour is that of its mirror reflection in daylight. They and ε are means over polarisations. The film is free-standing and has that mean ε, and the sunlight is AM1.5G. The sphere is far smaller than the wavelength, and a value for a range is a mean over photon energy.", "r²SCAN puts the filled d bands of Cu too high, so any transitions from them begin too low, in a true metal by some tenths of an eV.", "The lowest plasmon is taken as the first energy at which ε₁ rises through zero with an ε₂ under 2, or under 5 if that zero is sharp. The strongest peak of energy loss can lie far higher. Over 8 eV ε₁ often grazes zero, so the plasmon can be many eV wide, and another zero could have counted. Its energy hasn't been tested against measurement."], "caution": "The crystal's structure or ground state is in some doubt; see the notes after the results.", "structure": {"cell": {"a": 2.964, "b": 12.467, "c": 4.074}, "sites": [["Ni", "2a", 0, 0, 0], ["Cu", "4j", 0, 0.1695, 0.5], ["Al", "2c", 0.5, 0, 0.5], ["Al", "4i", 0, 0.3427, 0]], "relaxed_in": "r²SCAN", "starting_structure": "a calculated one from the Alexandria database"}, "values": {"unscreened_plasma_energy_of_free_electrons_eV": 6.42, "least_unscreened_plasma_energy_over_polarisations_eV": 6.05, "polarisation_of_plasmon_and_onset": "along c", "lowest_plasmon_eV": 17.28, "interband_onset_eV": null, "reflectance_percent": {"450 nm": 63, "550 nm": 63, "633 nm": 63, "650 nm": 63}, "permittivity_at_633_nm": {"ε1": -3.2, "ε2": 31}, "interband_ε2": {"0.5 eV": 16, "0.75 eV": 9.4, "1 eV": 11, "1.25 eV": 18, "1.5 eV": 28, "2 eV": 30, "3 eV": 14, "5 eV": 8.6}, "plasmonic_quality_−ε1/ε2_at_633_nm": 0.1, "colour_CIELAB": {"L*": 83, "a*": 0, "b*": 0, "C*": 0}, "sunlight_absorbed_by_an_opaque_piece_percent": 37, "daylight_through_a_10_nm_film_percent": 15, "width_of_hyperbolic_range_eV": 0.0, "absorption_of_a_small_sphere_in_water_um2_per_um3": {"400 to 700 nm": 12, "700 to 1350 nm": 5.2}, "mean_interband_ε2_from_800_to_2500_nm": 16}, "ground_state": {"method": "r²SCAN", "program": "dft", "energy_above_hull_meV_per_atom": 57, "magnetic_order": "none"}, "notes_on_the_results": {"notes": ["The free electrons' plasma energy is 6.42 eV (6.4 along a, 6.0 along b and 6.8 along c). The plasmon is given for light polarised along c, where the crystal conducts best. That polarisation's ε₁ first rises through zero at 1.25 eV, but with an ε₂ of 18 that is too damped to count as a plasmon. The lowest zero that is sharp, or has little loss, is the plasmon at 17.28 eV.", "Up to 8 eV, the mean ε₂ of the transitions between bands has a local peak of 34 at 1.8 eV. For light polarised along c, the ε₂ of the transitions between bands is already over 1 at 0.3 eV, the lowest energy that is looked at, so no onset is given. A clear window, in which it stays under 1 just above the plasmon, is looked for only where the plasmon lies under 5 eV.", "Between 0.5 and 5 eV, a small sphere of it in water absorbs with its most prominent peak at 1.11 eV, where its cross-section for each volume is 6.3 μm² per μm³ and ε is −2.5 + 17i for the polarisation that absorbs most. By 5 eV that cross-section has risen further, to 62. The sphere's plasmon needs ε₁ near −3.5 and a small ε₂.", "From 1.04 eV to 1.25 eV, ε₁ is negative for one polarisation and positive for another, and that is the widest of several such stretches. But to count as hyperbolic it has to be larger in size than ε₂ in both, and no such range is 0.05 eV wide. Within that stretch it comes nearest at 1.14 eV, where ε is −0.65 + 18i along a, 7.6 + 17i along b and −7.6 + 16i along c.", "The remaining notes are on the crystal's structure and ground state.", "Another structure of this formula, one from Alexandria in space group P4/mmm, lies 18 meV per atom below the crystal."]}, "run_times": {"this_property": ["r²SCAN single point with independent-particle optics (6 atoms, 864 k-points, 432-point k-mesh for the optics, 63 bands, k·p interpolation between the k-points): 56 s on 4 vCPUs (Intel Xeon)."]}}